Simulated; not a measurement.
{"formula": "BaU2S5", "space_group": "P2_1/c", "property": "magnetic ordering temperature, exchange couplings and magnons", "method": {"name": "r²SCAN fit to collinear orders' energies, with a classical Monte Carlo", "program": "The DFT code and UppASD 6.0.2", "known_error": "Our tests had too few crystals with such spins to give its error."}, "notes": ["The couplings are from the energies of collinear orders, with the relaxed crystal held. 23 runs were made, in cells of up to 64 atoms. The k-meshes have 12 to 24 points.", "The Curie–Weiss temperature is much rougher than an ordering temperature, and can have the wrong sign where couplings compete.", "With the same couplings, quantum spins S would have mean-field and Curie–Weiss temperatures (S + 1)/S times as large as these classical ones.", "An element's sites are numbered as they come in the structure.", "The remaining notes are on the crystal's structure and ground state.", "A partly filled 5f shell has several states in r²SCAN, and a calculation can end in one that is up to 0.1 eV per atom above the lowest, with another gap and another ranking of the magnetic orders.", "The ground state's moments on uranium are the spins alone, without the orbital moments that spin–orbit coupling brings. The real moments on uranium, and their order, may be quite different, or they may vanish.", "r²SCAN puts the filled 5f levels of uranium too high and the empty ones too low, so the real gap may be much wider than r²SCAN's.", "r²SCAN can choose the wrong magnetic order, or give one to a crystal that really has none."], "caution": "Some of these results are doubtful; see the notes after them.", "values": {"curie_temperature_K": null}, "structure": {"cell": {"a": 8.502, "b": 7.601, "c": 11.88, "beta": 90.63}, "sites": [["Ba", "4e", 0.0089, 0.054, 0.3316], ["U", "4e", 0.2546, 0.5638, 0.4932], ["U", "4e", 0.4974, 0.5183, 0.1785], ["S", "4e", 0.0335, 0.1768, 0.0722], ["S", "4e", 0.2759, 0.6877, 0.7139], ["S", "4e", 0.283, 0.1589, 0.811], ["S", "4e", 0.2943, 0.5487, 0.9978], ["S", "4e", 0.4603, 0.1585, 0.1004]], "relaxed_in": "r²SCAN", "starting_structure": "a measured one from the Crystallography Open Database"}, "ground_state": {"method": "r²SCAN", "program": "dft", "energy_above_hull_meV_per_atom": 0, "magnetic_order": "ferromagnetic"}, "notes_on_the_results": {"notes": ["Because of the f moments of U, none of the figures below is given as a value.", "They are fitted to E = −Σ J e·e over pairs of unit vectors, so a positive J favours parallel spins. There are 16 couplings, out to 7.5 Å, which take in those of longer bonds. Of the couplings, 5 are too small to tell from none, and taken as none. The fit misses the energies by 0.92 meV per spin, where those energies span 28 meV per spin. So large a misfit could hide weak couplings that matter, so the results are rough. The spins are U1 2.0 and U2 2.0 μB, by the orders' net moments. Spin–orbit coupling is left out, and the functional describes the f moments of U badly, so what follows may be far from the truth.", "The chief couplings in meV, each with the first atom's number of such neighbours: U2–U2 +1.8 (2 at 4.16 Å), +5.1 (1 at 4.25 Å), −4.1 (2 at 6.91 Å); U1–U1 +2.5 (1 at 4.29 Å), +7.9 (1 at 4.44 Å), +1.6 (2 at 6.58 Å); U1–U2 +8.6 (1 at 4.30 Å), +2.5 (1 at 4.37 Å), +6.9 (1 at 4.46 Å), +5.2 (1 at 4.54 Å), +2.0 (1 at 7.53 Å).", "All of one atom's couplings add up to: U1 +38.7, U2 +25.5 meV.", "This order isn't quite stable in the model, but cooling it in UppASD finds nothing that is lower by a thousandth of its energy.", "In a classical Monte Carlo (UppASD) it orders at 78 K, against 128 K in mean field. In one direction its order has next to no stiffness, since its layers or chains are hardly coupled or since couplings cancel, and a lone layer or chain of such spins never quite orders. So the Monte Carlo's figure is only an estimate: the temperature at which the order spreads across the finite sample that was simulated, or across one of its layers. Whether and where the real crystal orders would depend on its anisotropy and on quantum fluctuations, which are left out. The Curie–Weiss temperature is +124 K for these classical spins.", "Magnons, by UppASD's linear spin-wave theory without anisotropy: their band is 57 meV wide, and some spins twist almost freely, at least in one direction, so no stiffness is given for the long waves.", "The remaining notes are on the crystal's structure and ground state.", "The ground state's band edges weren't searched for again with spin–orbit coupling, so its gap with that may be too wide."]}, "run_times": {"this_property": ["r²SCAN single point, 23 runs (spin-polarised): from 38 s (32 atoms, 24 k-points) to 2.7 min (64 atoms, 18 k-points) on 16 vCPUs (AMD EPYC), summing to 28 min.", "UppASD, classical Heisenberg Monte Carlo temperature scan with the model's ground state and spin waves (8 spins and 38 couplings per cell, supercells of some thousands of spins): 78 s on 16 vCPUs (AMD EPYC).", "Together these used 7.7 vCPU-hours."]}}